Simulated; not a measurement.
{"formula": "Ba2CaOsO6", "space_group": "Fm-3m", "property": "surface energy and work function", "of": {"face": "(1 1 1)", "termination": "half a plane of Ca, with Ba at 1.21 Å beneath it as cut"}, "method": {"name": "r²SCAN on a slab", "program": "dft", "known_error": "In our r²SCAN tests on four faces of Fe and Ni, work functions were 0.25 to 1.0 eV too low, and Fe's mean surface energy matched measurement; other magnets' are untested."}, "notes": ["The slab was started in the crystal's magnetic order, and no other was tried at the face.", "The surface stress is rough: in our test on one face of a metal, it went from 0.8 to 1.9 N/m with the mesh and the thickness.", "The moments are sizes, for each element's outermost atoms, however deep those lie. Each is within a sphere whose radius is about 0.4 of its atom's shortest bond, so a change in that bond at the face changes the value by that alone.", "The cut leaves half of one plane on each side, and a face that ends in a whole plane can have very different values.", "The cut breaks 19.8 Ba–O (2.96 Å) and 9.9 Ca–O (2.26 Å) bonds per nm², for the two new faces together.", "The slab is bare and stoichiometric. A learned potential (PET-OMat) chose its cut and starting positions, from which r²SCAN relaxed it. A reconstruction may have been missed, and no other thickness was tried.", "The values leave out spin–orbit coupling.", "The remaining notes are on the crystal's structure and ground state.", "Without a U, r²SCAN can turn an insulating oxide or halide with moments into a metal.", "The magnetic orders were compared without spin–orbit coupling, which is strong on Os, and can change which is lowest.", "r²SCAN can give a metal moments that are too large, or that the real one lacks, and can choose the wrong order."], "caution": "Some of these results are doubtful; see the notes after them.", "structure": {"cell": {"a": 8.365}, "sites": [["Ba", "8c", 0.25, 0.25, 0.25], ["Ca", "4a", 0, 0, 0], ["Os", "4b", 0.5, 0.5, 0.5], ["O", "24e", 0.2705, 0, 0]], "relaxed_in": "r²SCAN", "starting_structure": "a measured one from the Crystallography Open Database", "slab": {"atoms": 60, "thickness_A": 14.5, "surface_cell": {"a": 5.91, "b": 10.24, "gamma": 90.0}}}, "values": {"surface_energy_J_per_m2": 1.13, "work_function_eV": 1.85, "tensile_surface_stress_averaged_over_directions_N_per_m": 0.9, "outer_atoms_move_out_from_slab_middle_A": {"Ca": -0.16}, "moment_within_spheres_of_topmost_atoms_μB": {"Os": 0.77}, "their_moment_within_spheres_in_the_crystal_μB": {"Os": 0.9}}, "ground_state": {"method": "r²SCAN", "program": "dft", "energy_above_hull_meV_per_atom": 0, "magnetic_order": "ferromagnetic", "kind_of_order_is_decided_in_this_method": false}, "notes_on_the_results": {"notes": ["Those differ slightly, which adds to the error of any difference between the runs, and can by itself fail a check.", "Another cut of this face gives 1.19 J/m², as the mean of its two sides.", "The remaining notes are on the crystal's structure and ground state.", "The magnetic order is undecided, since the lowest states are too close to rank with confidence.", "The Os ions lie on a symmetry axis and, by a rough count from the net moment, may have their d level partly filled. Uniform strains that split it led to no clearly lower state, but no run started from a Jahn–Teller distortion that alternates from ion to ion. So r²SCAN could have missed a gap that needs such a distortion, or an order of the orbitals or charges."]}, "run_times": {"this_property": ["The learned potential PET-OMat, first guess at the structure, which DFT may not use (10 atoms): 9 s on 4 vCPUs (AMD EPYC).", "The learned potential PET-OMat, screening and relaxations of candidate slabs, 3 runs (at most 96 atoms): from 59 s (1 face) to 3.0 min (7 faces) on 16 vCPUs (AMD EPYC), summing to 6.3 min.", "r²SCAN relaxation in a fixed cell, 4 runs (spin-polarised, cell with vacuum): from 33 s (30 atoms, 49 k-points, 4 steps) to 4.4 min (60 atoms, 28 k-points, 6 steps) on 16 vCPUs, summing to 8.8 min.", "r²SCAN single point, 9 runs (spin-polarised): from 26 s (10 atoms, 1,400 k-points) to 3.2 min (60 atoms, 60 k-points, cell with vacuum) on 16 vCPUs, summing to 14 min.", "r²SCAN relaxation in a fixed cell (30 atoms, 49 k-points, spin-polarised, cell with vacuum, 6 steps): 4.6 min on 16 vCPUs (AMD EPYC).", "r²SCAN single point (30 atoms, 100 k-points, spin-polarised, cell with vacuum): 3.4 min on 16 vCPUs (AMD EPYC).", "Together these used 10 vCPU-hours.", "These runs were for 5 cuts of its faces together."]}}